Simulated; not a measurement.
{"formula": "V3O5F", "space_group": "Pmn2_1", "property": "electric field gradients and quadrupole couplings", "method": {"name": "r²SCAN+U (U = 1 eV on V)", "program": "dft", "known_error": "In our tests on 74 crystals, none a known magnet or with a U, 83 quadrupole couplings lay typically 10% from the measured ones, but small ones can be far off, and in four salts with nearly degenerate d orbitals Fe's Mössbauer splittings were mostly 1.6 to 3 times too large."}, "notes": ["The gradients are for atoms at rest. Vzz is the tensor's principal value of largest size. A coupling is the size of eQVzz/h, for the isotope's tabulated quadrupole moment Q (Stone, IAEA, INDC(NDS)-0833, 2021). A site's number counts its element's sites in the structure's order.", "The gradients are those of the magnetic state, whose order, uneven filling of the orbitals or slight distortion can give a site a gradient or an asymmetry that the structure's symmetry forbids. Where it makes a site's atoms differ, the largest is given. An NQR line leaves out the hyperfine field of that order, which would split it.", "The remaining notes are on the crystal's structure and ground state.", "In our tests on oxides, the gap in r²SCAN with a U missed measured ones by 0.5 eV on average, and was about as often too wide as too narrow.", "r²SCAN+U can choose the wrong magnetic order, or give one to a crystal that really has none."], "caution": "Some of these results are doubtful; see the notes after them.", "structure": {"cell": {"a": 2.986, "b": 4.541, "c": 13.613}, "sites": [["V", "2a", 0, 0.2031, 0], ["V", "2a", 0, 0.2118, 0.3139], ["V", "2a", 0, 0.2915, 0.6569], ["O", "2a", 0, 0.5162, 0.2242], ["O", "2a", 0, 0.5741, 0.5506], ["O", "2a", 0, 0.9275, 0.0883], ["O", "2a", 0, 0.9543, 0.4208], ["O", "2a", 0, 0.9727, 0.7559], ["F", "2a", 0, 0.5593, 0.8863]], "relaxed_in": "r²SCAN+U (U = 1 eV on V)", "starting_structure": "a calculated one from the Materials Project"}, "values": {"sites": {"V1": {"Vzz_1e21_V_per_m2": 11.2, "asymmetry": 0.14, "Vzz_axis": "towards a neighbouring O", "isotope": "51V", "quadrupole_coupling_size_MHz": 14.1, "highest_NQR_line_MHz": 3.01}, "V2": {"Vzz_1e21_V_per_m2": -0.32, "asymmetry": 0.92, "Vzz_axis": "at 28° to its shortest bond (to O)", "isotope": "51V", "quadrupole_coupling_size_MHz": 0.398, "highest_NQR_line_MHz": 0.078}, "V3": {"Vzz_1e21_V_per_m2": 6.42, "asymmetry": 0.56, "Vzz_axis": "at 64° to its shortest bond (to O)", "isotope": "51V", "quadrupole_coupling_size_MHz": 8.07, "highest_NQR_line_MHz": 1.67}, "O1": {"Vzz_1e21_V_per_m2": -1.93, "asymmetry": 0.64, "isotope": "17O", "quadrupole_coupling_size_MHz": 1.2, "highest_NQR_line_MHz": 0.336}, "O2": {"Vzz_1e21_V_per_m2": -2.11, "asymmetry": 0.07, "isotope": "17O", "quadrupole_coupling_size_MHz": 1.3, "highest_NQR_line_MHz": 0.391}, "O3": {"Vzz_1e21_V_per_m2": 2.21, "asymmetry": 0.98, "isotope": "17O", "quadrupole_coupling_size_MHz": 1.37, "highest_NQR_line_MHz": 0.364}, "O4": {"Vzz_1e21_V_per_m2": -2.8, "asymmetry": 0.1, "isotope": "17O", "quadrupole_coupling_size_MHz": 1.73, "highest_NQR_line_MHz": 0.518}, "O5": {"Vzz_1e21_V_per_m2": -2.49, "asymmetry": 0.31, "isotope": "17O", "quadrupole_coupling_size_MHz": 1.54, "highest_NQR_line_MHz": 0.455}, "F": {"Vzz_1e21_V_per_m2": -8.06, "asymmetry": 0.63}}}, "ground_state": {"method": "r²SCAN+U", "program": "dft", "energy_above_hull_meV_per_atom": 0, "magnetic_order": "ferromagnetic"}, "notes_on_the_results": {"notes": ["By Löwdin's projections, V1's d orbitals hold 3.16 electrons, and dxy + dx²−y² − (dxz + dyz)/2 − dz² is +0.54, with z along the axis of Vzz; V2's d orbitals hold 3.14 electrons, and dxy + dx²−y² − (dxz + dyz)/2 − dz² is +0.31, with z along the axis of Vzz; V3's d orbitals hold 3.21 electrons, and dxy + dx²−y² − (dxz + dyz)/2 − dz² is +0.36, with z along the axis of Vzz. These counts move charge from anions to cations, so they compare only between sites with like neighbours, and to about 0.03 electron. A positive imbalance makes Vzz more positive, but uneven p orbitals, which aren't counted, often outweigh it.", "Where the asymmetry is near 1, Vzz's sign and axis say little.", "The remaining notes are on the crystal's structure and ground state.", "The electrons with a U may settle in several states, and this is the lowest that a search found in this cell."]}, "run_times": {"this_property": ["r²SCAN+U single point with electric field gradients (18 atoms, 192 k-points, spin-polarised): 45 s on 16 vCPUs (AMD EPYC).", "r²SCAN+U single point (18 atoms, 192 k-points, spin-polarised): 50 s on 16 vCPUs (AMD EPYC).", "Together these used 25 vCPU-minutes."]}}